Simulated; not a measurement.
{"formula": "Ca2ZrSi4O12", "space_group": "P2_1/m", "property": "Seebeck coefficient against doping and temperature", "of": {"carriers": "electrons"}, "method": {"name": "Boltzmann equation at a constant relaxation time, on r²SCAN's bands with spin–orbit coupling", "program": "The DFT code and BoltzTraP2 26.3.1", "known_error": "In our only tests with gaps over 1 eV in r²SCAN, on three oxides and TiCoSb, whose gaps reach 2.2 eV, it fell short of all 14 measured coefficients, typically by a third. Our checks add no k-points between the lines that a note describes, so a value can occasionally be off by several times what they show, above all where many bands cross near an edge, as in a supercell."}, "notes": ["Each mass is that of one parabolic band with as many electrons and the same conductivity or Seebeck coefficient.", "The values without an axis are for grains of all orientations side by side. In so low a symmetry the axes are the conductivity's principal ones, which are found anew at each doping and temperature.", "While one sign of carrier conducts, the coefficient depends on how the relaxation time changes with energy, and not on its length. The second set of values has scattering in proportion to the density of states, which in doped crystals missed measurements by more, nearly always falling short, and sometimes had the wrong sign.", "Doping only moves the Fermi level in the static crystal's bands, which is crude at 10²¹ per cm³. Phonon drag and polarons are left out, and whether the crystal can be so doped or so heated isn't calculated.", "The remaining notes are on the crystal's structure and ground state.", "The gap in r²SCAN is typically 20 to 30% too narrow, by our tests."], "caution": "Some of these results are doubtful; see the notes after them.", "structure": {"cell": {"a": 5.329, "b": 13.697, "c": 7.416, "beta": 109.05}, "sites": [["Ca", "2a", 0, 0, 0], ["Ca", "2e", 0.1673, 0.25, 0.3132], ["Zr", "2c", 0, 0, 0.5], ["Si", "4f", 0.4315, 0.6401, 0.8846], ["Si", "4f", 0.4338, 0.6381, 0.3199], ["O", "2e", 0.6301, 0.25, 0.6309], ["O", "2e", 0.6943, 0.25, 0.1917], ["O", "4f", 0.209, 0.5667, 0.3437], ["O", "4f", 0.2147, 0.5636, 0.7586], ["O", "4f", 0.2655, 0.1193, 0.5448], ["O", "4f", 0.2744, 0.1327, 0.1201], ["O", "4f", 0.402, 0.6266, 0.0952]], "relaxed_in": "r²SCAN", "starting_structure": "a calculated one from the Materials Project"}, "values": {"net_doping_per_cm3": [1e+18, 1e+19, 1e+20, 1e+21], "seebeck_coefficient_microvolt_per_K": {"300 K": [-592, -397, -224, -95], "600 K": [-736, -538, -342, -158], "900 K": [-794, -596, -398, -206]}, "seebeck_coefficient_with_scattering_by_density_of_states_microvolt_per_K": {"300 K": [-479, -282, -95, 68], "600 K": [-628, -430, -233, -43], "900 K": [-714, -515, -318, -136]}, "seebeck_coefficient_by_axis_microvolt_per_K": {"best conducting": {"300 K": [-632, -437, -263, null], "600 K": [null, null, null, null], "900 K": [null, null, null, null]}, "second": {"300 K": [-578, -383, -208, -79], "600 K": [-729, -530, -335, -154], "900 K": [-796, -597, -400, -211]}, "third": {"300 K": [-554, -358, -179, -54], "600 K": [-721, -523, -328, -159], "900 K": [-804, -606, -409, -223]}}, "conductivity_over_relaxation_time_1e18_per_ohm_m_s": {"300 K": [0.0073, 0.071, 0.58, 2.8], "600 K": [0.0022, 0.022, 0.21, null], "900 K": [0.0013, 0.013, 0.12, 1.1]}, "conductivity_over_relaxation_time_by_axis_1e18_per_ohm_m_s": {"best conducting": {"300 K": [0.0083, 0.082, 0.71, null], "600 K": [null, null, null, null], "900 K": [null, null, null, null]}, "second": {"300 K": [0.0081, 0.079, 0.62, 2.6], "600 K": [0.0022, 0.022, 0.21, 1.5], "900 K": [0.0012, 0.012, 0.12, 1.0]}, "third": {"300 K": [0.0056, 0.054, 0.4, 1.3], "600 K": [0.0013, 0.013, 0.12, 0.82], "900 K": [0.00073, 0.0073, 0.071, 0.61]}}, "fermi_level_above_the_conduction_band_bottom_eV": {"300 K": [-0.11, -0.05, 0.01, 0.08], "600 K": [-0.34, -0.22, -0.1, 0.03], "900 K": [-0.58, -0.4, -0.22, -0.03]}, "conductivity_mass_in_electron_masses": {"300 K": [3.8, 3.9, 4.9, 10], "600 K": [13, 13, 13, null], "900 K": [22, 22, 23, 26]}, "seebeck_mass_in_electron_masses": {"300 K": [2.2, 2.2, 2.5, 3.4], "600 K": [3.3, 3.3, 3.3, 3.3], "900 K": [3.4, 3.4, 3.4, 3.4]}, "highest_power_factor_over_relaxation_time_1e10_W_per_m_K2_s": {"300 K": 3.3, "600 K": null, "900 K": 4.5}, "doping_at_that_power_factor_per_cm3": {"300 K": 3e+20, "600 K": null, "900 K": 1e+21}, "seebeck_coefficient_at_that_power_factor_microvolt_per_K": {"300 K": -158, "600 K": null, "900 K": -206}, "gap_of_these_bands_eV": 5.61}, "ground_state": {"method": "r²SCAN", "program": "dft", "energy_above_hull_meV_per_atom": 12, "magnetic_order": "none"}, "notes_on_the_results": {"notes": ["The bands have a gap of 5.61 eV, against a gap of 5.62 eV without spin–orbit coupling.", "The sums count the calculated bands' states within 1.2 eV of the band edges, with BoltzTraP2's limit on the Fermi function's argument (fd._FD_XMAX) set to 60. For the second set, our script finds the mean squared velocity at each energy in bins of 0.005 meV, on up to eight randomly shifted k-meshes.", "BoltzTraP2 interpolated the bands from 405 k-points that symmetry leaves distinct, and misses further points near the edges by about 2 meV. The crystal's lattice planes lie up to 13.7 Å apart, so each k-point near a band edge was put on a line of 16 across the zone, at right angles to those planes. As a check, the sums were repeated with lines of half as many, and with a Fourier series that is smoother from one line to the next, each time with other random shifts. That changes the given tables of Seebeck coefficients and conductivities by 5% or less, with a coefficient's size taken as at least 86 μV/K and at most 500. Any that it changes by over 5%, or doesn't give, is null, as is an axis's coefficient wherever its conductivity is. So is any mass or power factor that rests on one, or itself changes by over 10%, or whose best doping isn't settled.", "The highest power factor is sought among the dopings of 10¹⁷ to 10²¹ per cm³ that give the coefficient the carriers' own sign, and leave the Fermi level within 0.5 eV of the gap. At 900 K it is still rising at one of those limits."]}, "run_times": {"this_property": ["r²SCAN+SOC single point with band energies, 3 runs (38 atoms, 20 k-points): from 29 s (bands at 5 k-points) to 2.0 min (bands at 87 k-points) on 16 vCPUs (AMD EPYC), summing to 3.5 min.", "r²SCAN+SOC single point with band energies, 2 runs (38 atoms, 20 k-points): 7.5 min (bands at 163 k-points) and 9.4 min (bands at 164 k-points) on 16 vCPUs (Intel Xeon).", "BoltzTraP2, band interpolation and Boltzmann transport, 3 runs (38 atoms, 28 bands): from 21 s (223 irreducible k-points) to 25 s (405 irreducible k-points) on 4 vCPUs (AMD EPYC), summing to 70 s.", "Together these used 5.5 vCPU-hours."]}}